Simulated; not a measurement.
{"formula": "NiRh5Zn2B2", "space_group": "P4/mbm", "property": "electric field gradients and quadrupole couplings", "method": {"name": "r²SCAN", "program": "our DFT code", "known_error": "In our tests on 74 crystals, none a known magnet or with a U, 83 quadrupole couplings lay typically 10% from the measured ones, but small ones can be far off, and in four salts with nearly degenerate d orbitals Fe's Mössbauer splittings were mostly 1.6 to 3 times too large."}, "notes": ["The gradients are for atoms at rest. Vzz is the tensor's principal value of largest size. A coupling is the size of eQVzz/h, for the isotope's tabulated quadrupole moment Q (Stone, IAEA, INDC(NDS)-0833, 2021). A site's number counts its element's sites in the structure's order.", "The gradient at Ni is less sure than the known error says. In our repeats of gradients over 0.3 × 10²¹ V/m² that passed our other checks, our DFT code's and VASP's sizes differed by over a quarter at 17 of 48 sites of Ni and 12 of 44 of Ir, against 4% of all others.", "The gradients are those of the magnetic state, whose order, uneven filling of the orbitals or slight distortion can give a site a gradient or an asymmetry that the structure's symmetry forbids. Where it makes a site's atoms differ, the largest is given. An NQR line leaves out the hyperfine field of that order, which would split it.", "The remaining notes are on the crystal's structure and ground state.", "r²SCAN can give a metal moments that are too large, or that the real one lacks, and can choose the wrong order."], "caution": "Some of these results are doubtful; see the notes after them.", "values": {"sites": {"Ni": {"Vzz_1e21_V_per_m2": 1.46, "asymmetry": 0.0, "isotope": "61Ni", "quadrupole_coupling_size_MHz": 5.74, "highest_NQR_line_MHz": 2.87}, "Rh1": {"Vzz_1e21_V_per_m2": -3.52, "asymmetry": 0.09}, "Rh2": {"Vzz_1e21_V_per_m2": -1.84, "asymmetry": 0.03}, "Zn": {"Vzz_1e21_V_per_m2": -1.32, "asymmetry": 0.31, "isotope": "67Zn", "quadrupole_coupling_size_MHz": 3.9, "highest_NQR_line_MHz": 1.15}, "B": {"Vzz_1e21_V_per_m2": 0.49, "asymmetry": 0.57, "Vzz_axis": "at right angles to c", "isotope": "11B", "quadrupole_coupling_size_MHz": 0.481, "highest_NQR_line_MHz": 0.253}}}, "structure": {"cell": {"a": 9.233, "c": 2.838}, "sites": [["Ni", "2a", 0, 0, 0], ["Rh", "2c", 0, 0.5, 0.5], ["Rh", "8j", 0.0729, 0.2125, 0.5], ["Zn", "4g", 0.1769, 0.6769, 0], ["B", "4g", 0.3719, 0.8719, 0]], "relaxed_in": "r²SCAN", "starting_structure": "a calculated one from the Alexandria database"}, "ground_state": {"method": "r²SCAN", "program": "our DFT code", "energy_above_hull_meV_per_atom": 62, "magnetic_order": "ferromagnetic"}, "notes_on_the_results": {"notes": ["By Löwdin's projections, B's p orbital along the axis of Vzz holds 0.87 electrons, and the two across it 0.86 each on average. These counts move charge from anions to cations, so they compare only between sites with like neighbours, and to about 0.03 electron. In our tests an imbalance of under 0.2 electron followed the gradient poorly.", "At Ni, Rh1, Rh2 and Zn, a coarser mesh of k-points may change the gradient by up to a quarter, or by 0.04 × 10²¹ V/m² where it is small."]}, "run_times": {"this_property": ["Our DFT code, r²SCAN single point with electric field gradients, 2 runs (20 atoms, spin-polarised): 1.8 min (750 k-points) and 1.9 min (352 k-points) on 16 vCPUs (Intel Xeon).", "Our DFT code, r²SCAN single point (20 atoms, 352 k-points, spin-polarised): 1.8 min on 16 vCPUs (Intel Xeon).", "Together these used 87 vCPU-minutes."]}}